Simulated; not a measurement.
{"material": "Fm-3m TbAs(100) on Im-3m V(100)", "family": "joints between two conductors", "design": {"substrate": "V", "film": "TbAs", "fit": 1}, "method": "One abrupt interface between two stoichiometric slabs in vacuum, at 0 K, with the film strained to the substrate. Each crystal was relaxed beforehand in r²SCAN+rVV10 in VASP. The learned potential PET-MAD ranked its faces and endings, and with D3 chose the arrangement, and but for a ferromagnet set the film's thinning and inner displacements and each slab's far face, which DFT holds as they are. r²SCAN+rVV10 in our DFT code (PAW, 480 eV, dipole correction) relaxed up to 6 Å on each side of the interface, and the same atoms of each slab alone, for up to three pairs of endings. The values are those of the pair with the highest work of separation less what its two cuts cost in the potential.", "check_against_measurements": {"summary": "The works were compared with published values for 30 pairs. The 6 pairs of solid elements, whose values rest on estimated surface energies, were 0.27 J/m² off (root mean square), but the 24 of a metal on a carbide, nitride or boride, mostly measured as liquid drops and then raised by 28% (the median by which the solid metals' calculated surface energies exceed their liquids' measured surface tensions), were 1.3 J/m² too high on average, and their differences hardly beat predicting none (1.15 against 1.26 J/m²). The work functions of 41 faces, nearly all of elements, were 0.31 eV off, and 0.11 eV too low on average. Works between other compounds, and the distance, are unchecked. About a fifth of the library was added after this comparison: most of its magnets, ordered alloys and semimetals, every crystal of over 24 atoms, and those with Pr, Nd or a noble gas.", "properties": {"work of separation": {"bar": "missed, with an error in a change of 1.18 J/m², against a bar of 0.45 and 1.44 for predicting no change", "least_change_taken_as_resolved": "1.45 J/m²"}, "contact potential": {"bar": "missed, with an error in a change of 0.41 eV, against a bar of 0.30 and 0.82 for predicting no change", "least_change_taken_as_resolved": "0.45 eV"}}}, "known_limit": "Where our DFT code holds a lanthanide's 4f shell in the core, it uses pslibrary's PAW files with an added f projector. That projector was set by agreement with VASP, so a repeat in VASP isn't wholly independent.", "warnings": ["The 4f electrons of Tb are held in the core, as for a trivalent atom.", "Nothing tests whether the two crystals would react, or whether this interface could be grown. Other faces, endings or oxygen contents can give very different values."], "substrate": {"formula": "V", "space_group": "Im-3m", "lattice_lengths_A": [2.979, 2.979, 2.979], "face": "(100)", "cells_in_the_ending": 1, "outer_planes_before_relaxing": "V, V at 1.5 Å, V at 3.0 Å", "bare_work_function_eV": 3.82}, "film": {"formula": "TbAs", "space_group": "Fm-3m", "lattice_lengths_A": [5.824, 5.824, 5.824], "face": "(100)", "cells_in_the_ending": 1, "outer_planes_before_relaxing": "TbAs, TbAs at 2.9 Å", "bare_work_function_eV": 4.01}, "fit": "1 cell of TbAs(100) on 2 of V(100), with [01-1] along [01-1], in 17.7 Å² and 24 atoms; the film is strained by +2.3% and +2.3% in the plane and −0.4% along its normal", "values": {"work_of_separation_J_per_m2": 2.65, "shortest_distance_across_A": 2.71, "contact_potential_eV": 0.19}, "standard_errors": {}, "definitions": {"work_of_separation_J_per_m2": "The energy to part the interface into two relaxed slabs, with the film still strained.", "shortest_distance_across_A": "The shortest distance between an atom of the substrate and one of the film.", "contact_potential_eV": "The film's work function less the substrate's, on the bare faces that join."}, "search": ["the learned potential PET-MAD, with D3's dispersion, relaxed 32 placings, and has a work of separation of 2.91 J/m² for this one", "TbAs ends, before relaxing and in one cell of its face, in TbAs, TbAs at 2.9 Å", "the potential has no spin, and was given Y in place of Tb"], "other_endings": [], "bonding": "shortest distance across 2.71 Å (As–V, the film's atom first); contacts within 1.17 times their covalent radii and 0.7 Å of both atoms' shortest: As–V 28.2 per nm² at 2.71–3.05 Å, Tb–V 28.2 per nm² at 3.11–3.56 Å", "structure": {"cell_A": [[2.979, 2.979, 0.0], [-2.979, 2.979, 0.0], [0.0, 0.0, 34.56]], "symbols": "V V V V V V V V V V V V V V V V Tb As Tb As Tb As Tb As", "substrate_atoms": 16, "positions_from_the_learned_potential_A": [[-1.49, 4.46, 6.78], [-0.0, 2.97, 8.12], [-1.49, 4.47, 9.62], [-0.0, 5.96, 11.14], [1.49, 1.49, 12.58], [0.0, 0.01, 14.1], [1.49, 1.51, 15.66], [-0.0, 0.04, 16.94], [1.49, 4.46, 6.78], [-0.0, 5.95, 8.12], [1.49, 4.47, 9.62], [-0.0, 2.98, 11.14], [-1.49, 1.49, 12.58], [-0.0, 2.99, 14.1], [-1.49, 1.51, 15.56], [-0.01, 3.0, 16.94], [-1.51, 1.52, 27.64], [1.47, 1.52, 27.78], [1.47, 1.52, 24.87], [-1.51, 1.52, 24.84], [-1.51, 1.52, 22.0], [1.47, 1.53, 22.0], [1.48, 1.52, 19.21], [-1.5, 1.52, 18.52]], "relaxed_positions_A": [[-1.49, 4.46, 6.78], [-0.0, 2.97, 8.12], [-1.49, 4.47, 9.62], [-0.0, 5.96, 11.14], [1.49, 1.49, 12.57], [-0.0, 0.01, 14.08], [1.48, 1.5, 15.61], [-0.0, 0.03, 16.88], [1.49, 4.46, 6.78], [-0.0, 5.95, 8.12], [1.49, 4.47, 9.62], [-0.0, 2.98, 11.14], [-1.49, 1.49, 12.57], [-0.0, 2.99, 14.08], [-1.5, 1.5, 15.54], [-0.01, 3.0, 16.88], [-1.5, 1.52, 27.64], [1.48, 1.52, 27.78], [1.48, 1.52, 24.87], [-1.5, 1.52, 24.84], [-1.5, 1.52, 22.0], [1.48, 1.52, 21.99], [1.48, 1.51, 19.18], [-1.5, 1.51, 18.59]], "largest_force_eV_per_A": 0.026}, "run_times": ["structure search with the learned potential PET-MAD and D3 (24 atoms): 66 s on 16 vCPUs (AMD EPYC).", "r²SCAN+rVV10 relaxation of a slab in our DFT code, 3 runs (8 to 24 atoms): 16 to 62 s each on 16 vCPUs (AMD EPYC, Intel Xeon).", "r²SCAN+rVV10 single point of a slab in our DFT code, 3 runs (8 to 24 atoms): 9 to 40 s each on 16 vCPUs (AMD EPYC, Intel Xeon)."]}